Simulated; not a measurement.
{"formula": "TiV2Sb", "space_group": "P4_2/mmc", "property": "magnetocrystalline anisotropy and orbital moments", "method": {"name": "r²SCAN with spin–orbit coupling, in the projected form, by second variation, summed by tetrahedra, without the spins' canting", "program": "dft", "known_error": "On 20 ferromagnetic metals in our tests, given their measured structures and orders, it had the measured easy direction for 16 and the anisotropy constant within a factor of two for 10, but another order can reverse its sign. r²SCAN has no unique form for spins that can tilt. On 60 random magnets with small cells, in the DFT code but with smearing, older PAW data and coarser k-meshes, the spin–orbit part in its multicollinear form, which we trust less, differed from the projected form's by a median of 21%, and had the other sign for 6."}, "notes": ["The anisotropy is for 0 K, and includes the dipolar energy. We haven't tested the orbital moments against measurements.", "The remaining notes are on the crystal's structure and ground state.", "r²SCAN can give a metal moments that are too large, or that the real one lacks, and can choose the wrong order."], "structure": {"cell": {"a": 5.032, "c": 5.092}, "sites": [["Ti", "2e", 0, 0, 0.25], ["V", "4k", 0.2445, 0.5, 0.5], ["Sb", "2c", 0, 0.5, 0]], "relaxed_in": "r²SCAN", "starting_structure": "a calculated one from the Open Quantum Materials Database"}, "values": {"anisotropy_constant_MJ_per_m3": 0.12, "anisotropy_energy_meV_per_magnetic_atom": 0.024, "easy_axis": "c", "direction_is_clear_of_the_k_point_error": true, "orbital_moments_μB": {"spins along c": {"V": -0.015}, "spins along a": {"V": -0.016}}}, "ground_state": {"method": "r²SCAN", "program": "dft", "energy_above_hull_meV_per_atom": 39, "magnetic_order": "antiferromagnetic"}, "notes_on_the_results": {"notes": ["In the calculated order, spins are opposed in all of the V–V pairs at 2.46 Å and in all at 2.57 Å. The real crystal's pattern can be another.", "Spin–orbit coupling is added to the collinear state by second variation. In r²SCAN the spin moments within atomic spheres are V ±1.36 μB.", "The easy axis is c. Spins at right angles to it, along a, cost 0.0236 meV per magnetic atom more, so K = 0.117 MJ/m³, to within about 0.004 from the k-points and how they are summed.", "In meV per magnetic atom, the energy along a less that along c is made of +0.0149 from spin–orbit coupling in second variation with smearing, −0.0016 from removing the smearing and +0.0103 from the dipolar fields between the atoms (without a sample's shape). Half the change in each element's spin–orbit energy is Ti −0.0012, V +0.0112, Sb +0.0049. That splits what two elements cause together equally between them, and would add up to the first part if second order were exact.", "Orbital moments are means over a site's atoms, projected on orthogonalised (Löwdin) atomic orbitals, in second variation, and positive where parallel to the atom's spin.", "The dipolar part is summed over the spin density of the run without spin–orbit coupling. It leaves out each atom's field on itself, taking an atom to be all the points that lie nearest to it. With touching spheres as the atoms, it would be +0.0118 meV per magnetic atom, in place of +0.0103.", "In its projected form, r²SCAN sees the spin density only along the direction that is being tested, so a tilt of the spins away from that direction has no exchange field. Symmetry lets the spins cant when they lie along some of these directions. The projected form leaves out the energy of that canting, which can exceed the whole anisotropy, and reverse its sign.", "The finest k-mesh has 1,152 points. The directions' energies are summed on it by tetrahedra, which have no smearing but converge more slowly with the k-mesh. The density, the spin and orbital moments and the elements' shares have a Gaussian smearing of 0.1 eV. The PAW data and the cutoff, of 429 eV, are the defaults of the DFT code."]}, "run_times": {"this_property": ["r²SCAN single point (16 atoms, 144 k-points, spin-polarised): 51 s on 8 vCPUs (Intel Xeon).", "NumPy and SciPy, dipolar sum over the spin density: 11 s on 8 vCPUs (Intel Xeon).", "r²SCAN single point with force-theorem magnetic anisotropy, continued from the converged state (16 atoms, 144 k-points, 1,152-point k-mesh for the non-self-consistent bands, spin-polarised): 8.0 min on 8 vCPUs (Intel Xeon).", "Together these used 72 vCPU-minutes."]}}